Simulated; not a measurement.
{"formula": "Y2SbSe", "space_group": "Pmmn", "property": "Mössbauer parameters", "of": {"nucleus": "121Sb"}, "method": {"name": "r²SCAN+rVV10", "program": "dft", "known_error": "In our tests its isomer shifts missed 16 measured ones by 0.5 mm/s on average, and its quadrupole couplings missed 83 measured ones of various elements, three of them Sb's, by 10% in the median."}, "notes": ["The parameters are for atoms at rest. Velocities are for the γ ray of 37.13 keV. The coupling is eQVzz, for the ground level's tabulated quadrupole moment Q of −543 mb (Stone, IAEA, INDC(NDS)-0833, 2021).", "The isomer shift is against InSb, from the density at the nucleus by a straight line that is fitted to the measured shifts of 16 sites. In our tests that line put InSb itself at +0.47 mm/s, and not at zero. How well it ranks similar crystals hasn't been tested.", "Spin–orbit coupling is left out, which can move the gradients at and beside Sb. In our tests it moved some heavy elements' by next to nothing, and Bi's in Bi₂Se₃ by over half."], "caution": "Some of these results are doubtful; see the notes after them.", "structure": {"origin_choice": 2, "cell": {"a": 4.219, "b": 5.986, "c": 8.43}, "sites": [["Y", "2a", 0.25, 0.25, 0.1169], ["Y", "2a", 0.25, 0.25, 0.6333], ["Sb", "2b", 0.25, 0.75, 0.6274], ["Se", "2b", 0.25, 0.75, 0.1217]], "relaxed_in": "r²SCAN+rVV10", "starting_structure": "a calculated one from the Alexandria database"}, "values": {"sites": {"Sb": {"isomer_shift_mm_per_s": 1.67, "quadrupole_coupling_mm_per_s": -0.43, "Vzz_1e21_V_per_m2": 0.98, "asymmetry": 0.72, "Vzz_axis": "along c"}}}, "ground_state": {"method": "r²SCAN+rVV10", "program": "dft", "energy_above_hull_meV_per_atom": 9, "magnetic_order": "none"}, "notes_on_the_results": {"notes": ["At Sb, a coarser mesh of k-points changes the quadrupole coupling by 0.05 mm/s.", "By Löwdin's projections, Sb's valence shell holds 1.49 s and 4.00 p electrons, of which the p orbital along the axis of Vzz holds 1.34 electrons, and the two across it 1.33 each on average. These counts move charge from anions to cations, so they compare only between sites with like neighbours, and to about 0.03 electron. In our tests an imbalance of under 0.2 electron followed the gradient poorly. In a few test crystals an s electron was worth about −19 mm/s of shift, and a p electron +1."]}, "run_times": {"this_property": ["r²SCAN+rVV10 single point with electric field gradients, 2 runs (8 atoms): 12 s (880 k-points) and 21 s (1,820 k-points) on 16 vCPUs (AMD EPYC).", "r²SCAN+rVV10 single point (8 atoms, 420 k-points): 12 s on 16 vCPUs (AMD EPYC).", "Together these used 12 vCPU-minutes."]}}